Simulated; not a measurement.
{"step": "SiH2CH2CHCH2* → CH2CHCH2* + SiH2*", "face": "NiSi₂(111)", "about": "Part of a network of reactions for the thermal atomic layer deposition of NiSi2 on itself. The slab was cut from the crystal at rev-vdW-DF2's lattice (a = 5.437 Å), and is 10.9 Å thick, with its lowest 50% of atoms held and Si outermost. In rev-vdW-DF2 it had the lowest surface energy of 18 endings of 9 low-index faces that aren't polar, each in its smallest cell, at chemical potentials midway between those of the film's equilibria with its two neighbouring solids. In rev-vdW-DF2's tests of this slab with Cl, CO and an adatom, a finer k-mesh than the energies' moved an energy of adsorption by up to 0.02 eV (2.5%), a wider cell (where the site was the same) by 0.009 eV (1.1%), and more held layers by 0.01 eV (1.2%), where the percentages are of those energies' mean size.", "method": "Plane-wave PAW DFT in our DFT code. rev-vdW-DF2 made the structures and vibrations, from starts that learned potentials proposed, and r²SCAN+rVV10, optB88-vdW and RPBE are single points on those structures. optB88-vdW is close kin to rev-vdW-DF2, so their agreement shows little, and RPBE has no dispersion, so it binds large fragments too weakly. A star marks what is adsorbed. Each fragment is alone in its cell on a clean face, where a film that grows is crowded and rough. Energies are electronic, with no zero-point energy unless they say so. The slab is Ni36Si72, with its lowest 54 atoms held, in a cell of 1.15 nm² by 27.5 Å, with a dipole correction. Its k-mesh is 2×2 shifted for structures and 3×3 shifted for energies, which are extrapolated from a Gaussian smearing of 0.2 eV. Each energy had a search for lower electronic states. rev-vdW-DF2's also tested for a magnet, and the other methods have spin only where it found one. Wavenumbers are with the slab held still, so by the reduced mass the stretch of a bond to one of its atoms is too low, by up to about half where that atom is much the lighter. Reactants and products are each at their lowest found, and apart, from runs that aren't among those timed here. Atoms count as bonded within 1.22 times the sum of their covalent radii plus 0.1 Å, and hollows of different stacking aren't told apart.", "search": "The learned potential PET-MAD began 18 scans and 40 guesses with the bonds half made, and refined the lowest, which it also tried at 24 other places. Another learned potential climbed from 32 copies of the lowest tops. A second search began from a low pose of SiH2CH2CHCH2* that DFT had relaxed, and DFT also tried pulling that apart. DFT tried 3 of the lowest paths, and a lower one may exist. Moves between sites and conformers are taken to be faster than the step. One calculator jumped between all these structures, which is the likely cause of any warning on its trajectory's energy.", "known_errors": ["Against 15 barriers of small molecules on Ru, Rh, Ir and NiAl, derived from measurements (three are those of functionals that match molecular beams, one of them RPBE), the mean absolute error was 0.41 eV (46% of the mean size) in rev-vdW-DF2, 0.50 (55%) in r²SCAN+rVV10, 0.35 (39%) in optB88-vdW and 0.16 (18%) in RPBE. On average rev-vdW-DF2 put the 7 from the gas 0.56 eV (77%) too low, the 5 splittings on the surface 0.29 eV (31%) too low and the 3 recombinations 0.28 eV (22%) too high. In rev-vdW-DF2, 29 differences between them of over 0.2 eV (0.87 on average) were 58% off, and 86% had the right sign. So rev-vdW-DF2 missed our pass mark (0.2 eV and 25%, with differences under 50% off and 85% right in sign). RPBE met it. Trends between faces are barely tested. No measured case had a halogen, a precursor or a large ligand, or was on Mo or a silicide.", "A random 162 steps were searched again on PET-MAD alone, about three times as hard and from another seed. In rev-vdW-DF2 its top was over 0.1 eV lower (about 14% of a typical barrier) in 24, and that much higher in 11. Only 10 of the lower ones were converged saddles that lead to the products, and those were at most 0.5 eV lower.", "As a test of the program alone, VASP made r²SCAN+rVV10 single points on the same structures for 1099 steps of smaller fragments without spin. Its barriers differed from our DFT code's by a mean 0.004 eV (0.6% of their mean size), and by at most 0.03."], "outcome": "On the lowest proposed path DFT found no saddle, and its start relaxed straight to the products. The top is no stationary point: DFT relaxed it with its reacting coordinates held where PET-MAD's path was highest, and with springs on any other bond within the adsorbate that was about to part.", "top_above_the_reactants_eV": {"rev-vdW-DF2": 0.96, "r²SCAN+rVV10": 1.05, "optB88-vdW": 1.05, "RPBE": 0.93, "range": "0.12 eV, 12% of their mean size (0.09 eV without RPBE)"}, "reaction_energy_eV": {"rev-vdW-DF2": 0.27, "r²SCAN+rVV10": 0.29, "optB88-vdW": 0.34, "RPBE": 0.29, "range": "0.07 eV, 24% of their mean size (0.07 eV without RPBE)", "signs": "agree"}, "rates": {"about": "By transition-state theory, at kT/h over the highest in free energy of the top and the two sides, with no tunnelling, diffusion or count of equivalent paths. Where two fragments meet, a constant is per site, and is to be multiplied by both coverages. The adsorbate's atoms vibrate harmonically on a rigid slab, with imaginary modes and those under 50 cm⁻¹ raised to that, which understates the entropy of what is loosely bound.", "°C": [200, 300, 400], "forward": {"rev-vdW-DF2_zero_point_change_to_the_top_eV": -0.05, "rev-vdW-DF2_prefactor_over_the_top_at_300_°C_per_s": "3.2e+13", "log10_rate_constant_per_s": {"rev-vdW-DF2": [3.6, 5.4, 6.7], "r²SCAN+rVV10": [2.8, 4.7, 6.1], "optB88-vdW": [2.8, 4.7, 6.1], "RPBE": [4.0, 5.7, 6.9], "range": [1.2, 1.0, 0.8], "range_without_RPBE": [0.8, 0.7, 0.6]}}, "backward": {"rev-vdW-DF2_zero_point_change_to_the_top_eV": -0.01, "rev-vdW-DF2_prefactor_over_the_top_at_300_°C_per_s": "4.5e+13", "log10_rate_constant_per_s": {"rev-vdW-DF2": [6.3, 7.6, 8.6], "r²SCAN+rVV10": [5.6, 7.1, 8.1], "optB88-vdW": [6.1, 7.5, 8.4], "RPBE": [6.8, 8.0, 8.9], "range": [1.2, 0.9, 0.8], "range_without_RPBE": [0.7, 0.5, 0.5]}}}, "in_rev-vdW-DF2": {"apart": {"SiH2CH2CHCH2*": "C to 1 Si (×2); Si to 1 Si", "CH2CHCH2*": "C to 1 Si (×3)", "SiH2*": "Si to 1 Ni and 2 Si"}, "along_the_path": {"top": {"eV_against_the_top_on_the_structures_mesh": 0.0, "parting_C6–Si9_Å": 2.19, "bonded": "C to 1 Si; Si to 1 Ni and 2 Si"}, "after": {"eV_against_the_top_on_the_structures_mesh": -0.56, "parting_C6–Si9_Å": 3.71, "bonded": "C to 1 Si; Si to 1 Ni and 2 Si"}}, "at_the_top": {"bonds_to_the_slab_Å": {"C1–Si(s)": [1.99], "Si9–Ni(s)": [2.39], "Si9–Si(s)": [2.48, 2.88]}, "own_bonds_Å": {"C1–C4": 1.46, "C4–C6": 1.4, "C6–Si9": 2.19, "Si9–H10": 1.51, "Si9–H11": 1.5}, "bader_charge_e": -0.28, "bader_charges_e": {"C1": -0.53, "C4": -0.01, "C6": -0.32, "Si9": 1.63}, "work_function_eV": {"clean": 4.74, "with_it": 4.18}, "d_band_centre_of_the_bonded_atoms_when_clean_eV": -2.67, "largest_move_of_a_slab_atom_Å": 0.08, "wavenumbers_cm-1": "65i 66 111 123 153 206 258 301 388 439 460 565 721 747 784 854 871 901 988 1020 1036 1184 1243 1354 1402 1477 2056 2062 2935 2989 2998 3044 3073", "structure_Å": "C1 0.00 0.00 2.02; H2 0.74 -0.74 2.34; H3 -1.02 -0.37 2.22; C4 0.27 1.31 2.59; H5 1.32 1.55 2.79; C6 -0.67 2.31 2.85; H7 -0.44 2.99 3.68; H8 -1.73 2.05 2.78; Si9 -0.35 4.14 1.68; H10 -1.36 5.07 2.31; H11 0.95 4.38 2.40; Si(s) 0.11 -0.14 0.04; Ni(s) 0.12 4.24 -0.66; Si(s) 0.11 6.49 0.08; Si(s) -1.84 3.12 -0.02"}}, "notes": ["Another path has a saddle in rev-vdW-DF2, at +0.13 eV from this top."], "run_times": ["a search for a fragment's poses with the learned potential PET-MAD (119 atoms): 333 s on 16 vCPUs (AMD EPYC).", "a search for a step's saddles with the learned potential PET-MAD, 2 runs (119 atoms): 2,142 to 4,085 s each on 16 vCPUs (AMD EPYC).", "rev-vdW-DF2 search for a saddle and its ends in our DFT code, with the learned potential PET-MAD choosing the steps, 4 runs (119 atoms): 495 to 2,130 s each on 16 vCPUs (AMD EPYC, Intel Xeon).", "rev-vdW-DF2 relaxation of a slab in our DFT code (108 atoms): 33 s on 16 vCPUs (AMD EPYC).", "rev-vdW-DF2 single point on a slab in our DFT code, with a search for lower electronic states, 3 runs (108 to 119 atoms): 26 to 305 s each on 16 vCPUs (AMD EPYC).", "r²SCAN+rVV10 single point on a slab in our DFT code, with a search for lower electronic states, 2 runs (108 to 119 atoms): 128 to 171 s each on 16 vCPUs (AMD EPYC).", "optB88-vdW single point on a slab in our DFT code, with a search for lower electronic states, 2 runs (108 to 119 atoms): 47 to 88 s each on 16 vCPUs (AMD EPYC).", "RPBE single point on a slab in our DFT code, with a search for lower electronic states, 2 runs (108 to 119 atoms): 45 to 67 s each on 16 vCPUs (AMD EPYC).", "searches for saddles and their ends with a learned potential, and not DFT (119 atoms): 20 s on one shared H100.", "rev-vdW-DF2 force constants of an adsorbate by finite differences in our DFT code, 2 runs (119 atoms): 456 to 554 s each on 16 vCPUs (AMD EPYC)."]}